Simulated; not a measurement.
{"formula": "ScNb2O6", "space_group": "P2_1/c", "property": "surface energy and work function", "of": {"face": "(1 1 -1)", "termination": "3 O, with Sc2Nb4O6 at 1.32 Å beneath it as cut"}, "method": {"name": "r²SCAN on a slab", "program": "dft", "known_error": "In our r²SCAN tests on four faces of Fe and Ni, work functions were 0.25 to 1.0 eV too low, and Fe's mean surface energy matched measurement; other magnets' are untested."}, "notes": ["The slab was started in the crystal's magnetic order, and no other was tried at the face.", "The surface stress is rough: in our test on one face of a metal, it went from 0.8 to 1.9 N/m with the mesh and the thickness.", "The cut breaks 6.3 Nb–O (2.01 to 2.07 Å) and 3.2 Sc–O (2.08 Å) bonds per nm², for the two new faces together.", "The slab is bare and stoichiometric. A learned potential (PET-OMat) chose its cut and starting positions, from which r²SCAN relaxed it. A reconstruction may have been missed, and no other thickness was tried.", "The remaining notes are on the crystal's structure and ground state.", "Without a U, r²SCAN can turn an insulating oxide or halide with moments into a metal.", "r²SCAN can give a metal moments that are too large, or that the real one lacks, and can choose the wrong order."], "caution": "The crystal's structure or ground state is in some doubt; see the notes after the results.", "values": {"surface_energy_J_per_m2": 0.73, "work_function_eV": 4.41, "tensile_surface_stress_averaged_over_directions_N_per_m": 2.7, "outer_atoms_move_out_from_slab_middle_A": {"O": {"least": 0.0, "greatest": 0.12}}}, "structure": {"cell": {"a": 7.879, "b": 4.77, "c": 5.701, "beta": 94.07}, "sites": [["Sc", "2a", 0, 0, 0], ["Nb", "4e", 0.3274, 0.0049, 0.3434], ["O", "4e", 0.1099, 0.1883, 0.3058], ["O", "4e", 0.244, 0.7057, 0.5552], ["O", "4e", 0.4377, 0.1971, 0.6391]], "relaxed_in": "r²SCAN", "starting_structure": "a calculated one from the Open Quantum Materials Database", "slab": {"atoms": 72, "thickness_A": 13.5, "surface_cell": {"a": 7.43, "b": 9.21, "gamma": 112.3}}}, "ground_state": {"method": "r²SCAN", "program": "dft", "energy_above_hull_meV_per_atom": 46, "magnetic_order": "ferromagnetic", "kind_of_order_is_decided_in_this_method": false}, "notes_on_the_results": {"notes": ["The remaining notes are on the crystal's structure and ground state.", "The magnetic order is undecided, since the lowest states are too close to rank with confidence."]}, "run_times": {"this_property": ["The learned potential PET-OMat, first guess at the structure, which DFT may not use (18 atoms): 8 s on 4 vCPUs (AMD EPYC).", "The learned potential PET-OMat, screening and relaxations of candidate slabs, 4 runs: from 1.8 min (at most 96 atoms, 1 face) to 5.4 min (at most 172 atoms, 3 faces) on 16 vCPUs (AMD EPYC), summing to 14 min.", "r²SCAN relaxation in a fixed cell (72 atoms, 20 k-points, spin-polarised, cell with vacuum, 9 steps): 11 s on one H100 GPU.", "r²SCAN single point, 2 runs (spin-polarised): 6 s (18 atoms, 960 k-points) and 9 s (72 atoms, 48 k-points, cell with vacuum) on one H100 GPU.", "r²SCAN relaxation in a fixed cell, 4 runs (36 atoms, spin-polarised, cell with vacuum): from 62 s (40 k-points, 6 steps) to 2.0 min (56 k-points, 9 steps) on 16 vCPUs (AMD EPYC), summing to 6.4 min.", "r²SCAN single point, 6 runs: from 36 s (18 atoms, 1,008 k-points) to 71 s (18 atoms, 1,080 k-points, spin-polarised) on 16 vCPUs (AMD EPYC), summing to 4.8 min.", "r²SCAN single point with band energies, 2 runs (36 atoms, cell with vacuum): 52 s (120 k-points, bands at 28 k-points) and 69 s (84 k-points, bands at 22 k-points) on 16 vCPUs (AMD EPYC).", "Together these used 7.2 vCPU-hours and 25 s of an H100.", "These runs were for 3 cuts of its faces together."]}}